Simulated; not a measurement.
{"formula": "Au11Bi3", "space_group": "Immm", "property": "electric field gradients and quadrupole couplings", "method": {"name": "r²SCAN", "program": "dft", "known_error": "In our tests on 74 crystals, 83 quadrupole couplings of various elements lay typically 10% from the measured ones, and within 25% four times in five, though small ones can be far off."}, "notes": ["Spin–orbit coupling is left out, which can move the gradients at and beside Au and Bi. In our tests it moved some heavy elements' by next to nothing, and Bi's in Bi₂Se₃ by over half."], "caution": "Some of these results are doubtful; see the notes after them.", "structure": {"cell": {"a": 4.188, "b": 11.29, "c": 12.229}, "sites": [["Au", "2a", 0, 0, 0], ["Au", "4h", 0, 0.3342, 0.5], ["Au", "8l", 0, 0.1276, 0.3717], ["Au", "8l", 0, 0.2054, 0.1568], ["Bi", "2d", 0.5, 0, 0.5], ["Bi", "4j", 0.5, 0, 0.2042]], "relaxed_in": "r²SCAN", "starting_structure": "a calculated one from the Alexandria database"}, "values": {"sites": null}, "ground_state": {"method": "r²SCAN", "program": "dft", "energy_above_hull_meV_per_atom": 70, "magnetic_order": "none"}, "notes_on_the_results": {"notes": ["The gradients are for atoms at rest. Vzz is the tensor's principal value of largest size, in 10²¹ V/m², and η its asymmetry. C_Q is the size of eQVzz/h, for ²⁰⁹Bi, which has spin 9/2 and Q = −422 mb (arXiv:2503.19488). A site's number counts its element's sites in the structure's order. None is given as a value, since a gradient at Bi didn't settle.", "At Bi1, Vzz = +7.46 along b and η = 0.42, so ²⁰⁹Bi has C_Q = 76.1 MHz and its highest NQR line at 12.5 MHz. A coarser mesh of k-points changes it by 23%.", "The gradient at Bi2 didn't settle, since its Vzz of about +3.69 changes by 1.62 on a coarser mesh of k-points.", "By Löwdin's projections, Bi1's p orbital along the axis of Vzz holds 1.12 electrons, and the two across it 1.10 each on average. These counts move charge from anions to cations, so they compare only between sites with like neighbours, and to about 0.03 electron. In our tests an imbalance of under 0.2 electron followed the gradient poorly.", "Vzz at other sites: Au1 +14.8, Au2 −6.03, Au3 +7.53 (with η = 0.92, so of unsure sign), Au4 +7.42.", "At another element's site that isn't called unsure, a coarser mesh of k-points may change the gradient by up to a quarter, or by 0.04 × 10²¹ V/m² where it is small."]}, "run_times": {"this_property": ["r²SCAN single point with electric field gradients, 2 runs (14 atoms, 800 eV cutoff): 16 s (288 k-points) and 27 s (648 k-points) on 16 vCPUs (AMD EPYC).", "r²SCAN single point (14 atoms, 288 k-points): 16 s on 16 vCPUs (Intel Xeon).", "Together these used 16 vCPU-minutes."]}}